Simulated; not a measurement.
{"fragment": "Ru(C2H5)Cl(CO)3", "formula": "RuC5H5O3Cl", "face": "RuAl(110)", "about": "Part of a network of reactions for the thermal atomic layer deposition of RuAl on itself. The slab was cut from the crystal at rev-vdW-DF2's lattice (a = 2.993 Å), and is 6.3 Å thick, with its lowest 50% of atoms held and Al and Ru outermost. In rev-vdW-DF2 its surface energy is 42% above that of the lowest face that was tried, (100), at chemical potentials midway between those of the film's equilibria with its two neighbouring solids. In rev-vdW-DF2's tests of this slab with Cl, CO and an adatom, a finer k-mesh than the energies' moved an energy of adsorption by up to 0.007 eV (0.4%), a wider cell (where the site was the same) by 0.01 eV (0.6%), and more held layers by 0.05 eV (2.7%), where the percentages are of those energies' mean size. The clean slab has no moment in rev-vdW-DF2, but r²SCAN+rVV10 has a magnetic state that is 1 meV an atom lower, which isn't used.", "method": "Plane-wave PAW DFT. rev-vdW-DF2 made the structures and vibrations, from starts that learned potentials proposed, and r²SCAN+rVV10, optB88-vdW and RPBE are single points on those structures. optB88-vdW is close kin to rev-vdW-DF2, so their agreement shows little, and RPBE has no dispersion, so it binds large fragments too weakly. A star marks what is adsorbed. Each fragment is alone in its cell on a clean face, where a film that grows is crowded and rough. Energies are electronic, with no zero-point energy unless they say so. The slab is Al56Ru56, with its lowest 56 atoms held, in a cell of 1.77 nm² by 25 Å, with a dipole correction. Its k-mesh is 2×2 shifted for structures and 3×3 shifted for energies, which are extrapolated from a Gaussian smearing of 0.2 eV. Each energy had a search for lower electronic states. rev-vdW-DF2's also tested for a magnet, and the other methods have spin only where it found one. Free molecules and solids were relaxed in rev-vdW-DF2 too, in cells and meshes of their own, and each method has one cutoff for them and the slab. Atoms count as bonded within 1.22 times the sum of their covalent radii plus 0.1 Å, and hollows of different stacking aren't told apart. Wavenumbers are with the slab held still, so by the reduced mass the stretch of a bond to one of its atoms is too low, by up to about half where that atom is much the lighter.", "search": "The learned potential PET-MAD relaxed 112 starts, which were made by docking it at random sites. It then tried 96 changes to the lowest. Another learned potential relaxed 144 more starts. DFT relaxed 4 of the proposed structures.", "known_errors": ["Against 9 binding energies of H, O and small molecules on Ru, Rh and Ir, derived from measurements, the mean absolute error was 0.33 eV (29% of the mean size) in rev-vdW-DF2, 0.49 (43%) in r²SCAN+rVV10, 0.33 (29%) in optB88-vdW and 0.29 (25%) in RPBE. In rev-vdW-DF2, all of them were too strong. RPBE's error is mostly that of NH₃ and two alkanes, which it binds too weakly or not at all. In rev-vdW-DF2, 7 differences between them of over 0.2 eV (0.61 on average) were 25% off, and 100% had the right sign. So rev-vdW-DF2 missed our pass mark (0.2 eV and 25%, with differences under 50% off and 85% right in sign). Trends between faces are barely tested. No measured case had a halogen, a precursor or a large ligand, or was on Mo or a compound.", "In all 26 whole reactions that were checked against tabulated enthalpies (of metal halides, carbonyls and RuO₄), all four methods put the way from the gaseous precursor to the film too far uphill, by a mean 1.6 to 1.9 eV a molecule (47% to 57% of the mean size). Their spread doesn't show this error, and how it's shared among the steps is unknown.", "A random 75 early fragments were searched again, about three times as hard and from another seed. In rev-vdW-DF2 that found a state over 0.1 eV lower (3% of a mean formation energy) in 6 of them, by at most 0.8 eV. The larger ones among them had had about 50 to 65 starts on PET-MAD, where later ones have 112."], "first_starts_that_became_something_else_on_PET-MAD": {"Ru(C2H5)Cl(CO)2* + CO*": 49, "Ru(C2H5)Cl(CO)* + 2 CO*": 8, "Ru(C2H5)(CO)3* + Cl*": 7, "Ru(C2H5)(CO)2* + CO* + Cl*": 5, "others": 5}, "formation_energy_eV": {"reaction": "Ru(solid) + 5 CH4(g) + 3 H2O(g) + HCl(g) → Ru(C2H5)Cl(CO)3* + 11 H2(g)", "rev-vdW-DF2": 2.81, "r²SCAN+rVV10": 3.01, "optB88-vdW": 2.68, "RPBE": 5.49, "range": "2.81 eV, 80% of their mean size (0.33 eV without RPBE)", "signs": "agree"}, "in_rev-vdW-DF2": {"bonded": "Ru to 2 Al and 2 Ru; C to 1 Al and 2 Ru (×3); O to 1 Ru (×2); Cl to 2 Ru", "bonds_to_the_slab_Å": {"Ru1–Al(s)": [2.58, 2.62], "Ru1–Ru(s)": [2.69, 2.89], "C9–Ru(s)": [1.99, 2.06], "C9–Al(s)": [2.39], "C11–Ru(s)": [2.11, 2.24], "C11–Al(s)": [2.34], "O12–Ru(s)": [2.25], "C13–Ru(s)": [2.12, 2.21], "C13–Al(s)": [2.32], "O14–Ru(s)": [2.23], "Cl15–Ru(s)": [2.5, 2.58]}, "own_bonds_Å": {"Ru1–C2": 2.14, "C2–C5": 1.51, "Ru1–O10": 2.29, "C9–O10": 1.24, "Ru1–C11": 2.01, "C11–O12": 1.24, "Ru1–C13": 2.0, "C13–O14": 1.24, "Ru1–Cl15": 2.6}, "bader_charge_e": -2.37, "bader_charges_e": {"Ru1": 0.32, "C2": -0.13, "C5": 0.03, "C9": 0.36, "O10": -1.08, "C11": 0.34, "O12": -1.06, "C13": 0.32, "O14": -1.05, "Cl15": -0.48}, "work_function_eV": {"clean": 4.91, "with_it": 5.1}, "d_band_centre_of_the_bonded_atoms_when_clean_eV": -0.83, "largest_move_of_a_slab_atom_Å": 0.24, "wavenumbers_cm-1": "54 81 96 112 123 143 147 161 167 175 192 221 250 253 261 281 298 330 353 378 388 394 407 437 449 455 552 672 894 926 1010 1127 1211 1354 1403 1433 1442 1459 1486 1497 2913 2944 2988 3004 3035", "poses_and_their_eV_above_it_on_the_structures_mesh": [["Ru to 2 Al and 2 Ru; C to 1 Al and 2 Ru (×3); O to 1 Ru (×2); Cl to 2 Ru", 0.0], ["Ru to 2 Al and 2 Ru; C to 1 Al and 2 Ru (×3); O to 1 Ru (×2); Cl to 1 Al and 1 Ru", 0.37], ["Ru to 2 Al and 2 Ru; C to 1 Al and 2 Ru (×3); O to 1 Ru (×2); Cl to 1 Ru", 0.4]], "structure_Å": "Ru1 0.00 0.00 1.92; C2 0.10 -0.56 3.98; H3 0.24 0.44 4.44; H4 -0.92 -0.92 4.17; C5 1.14 -1.55 4.45; H6 1.03 -1.70 5.54; H7 2.17 -1.19 4.28; H8 1.03 -2.53 3.97; C9 0.18 2.50 1.44; O10 0.33 2.16 2.62; C11 1.96 -0.29 1.60; O12 3.00 -0.07 2.25; C13 -0.37 -1.94 1.58; O14 -0.89 -2.86 2.22; Cl15 -2.48 0.74 2.17; Al(s) -1.34 -0.73 -0.16; Al(s) 1.19 1.04 -0.16; Ru(s) -1.31 1.88 0.17; Ru(s) 1.20 -1.66 0.19; Ru(s) 1.12 3.60 0.08; Ru(s) 3.57 0.09 0.08; Ru(s) -1.25 -3.30 0.07; Ru(s) -3.71 0.19 0.06"}, "notes_on_the_results": {"doubts": ["It has a ligand that touches its Ru only by another atom than the usual C, which is 2.55 Å away."]}, "run_times": ["a search for a fragment's poses with the learned potential PET-MAD (127 atoms): 1,232 s on 16 vCPUs (AMD EPYC).", "relaxations with a learned potential, and not DFT (127 atoms): 49 s on one shared H100.", "rev-vdW-DF2 relaxation of a slab, 5 runs (112 to 127 atoms): 59 to 517 s each on 16 vCPUs (AMD EPYC, Intel Xeon).", "rev-vdW-DF2 single point on a slab, with a search for lower electronic states, 3 runs (112 to 127 atoms): 43 to 1,091 s each on 16 vCPUs (AMD EPYC, Intel Xeon).", "r²SCAN+rVV10 single point on a slab, with a search for lower electronic states, 2 runs (112 to 127 atoms): 177 to 234 s each on 16 vCPUs (AMD EPYC).", "optB88-vdW single point on a slab, with a search for lower electronic states, 2 runs (112 to 127 atoms): 302 to 340 s each on 16 vCPUs (Intel Xeon).", "RPBE single point on a slab, with a search for lower electronic states, 2 runs (112 to 127 atoms): 65 to 69 s each on 16 vCPUs (AMD EPYC).", "rev-vdW-DF2 force constants of an adsorbate by finite differences in the DFT code, 3 runs (127 atoms): 645 to 1,529 s each on 16 vCPUs (AMD EPYC)."]}